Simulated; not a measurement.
{"formula": "Li4BiCoO6", "space_group": "C2", "property": "relaxed structure and formation energy", "method": {"name": "r²SCAN+U (U = 2.3 eV on Co)", "program": "dft", "known_error": "On oxides and halides with a U in our tests, it missed measured formation enthalpies by 0.03 eV per atom and volumes by 1% on average. Its competing phases and elements may have used any of our builds. Put on one zero, their energies agreed within 0.13 meV per atom in nine of ten, but about one magnetic run in fifty ended in another state."}, "notes": ["A learned potential took the relaxation's first steps, and DFT finished it. No distortion of lower symmetry was looked for, except any that an order of spins or orbitals brings, so the crystal may be unstable against one.", "The values with spin–orbit coupling rest on a further run, with no atom moved. All the others leave it out. In our tests on four compounds of Pb, formation energies lay 0.12 eV per atom below measured enthalpies on average without the coupling, and 0.03 below with it.", "The hull is built from a list of measured and predicted phases of these elements, in the same method. Most of those were relaxed by a learned potential and then loosely by DFT, which in a few left the potential's cell as it was.", "The energies of the metals with a U, and of O₂, F₂ and Cl₂, each have a shift that is fitted to measured formation enthalpies.", "A label such as Li1 counts that element's sites, in the structure's order.", "The formation energy is relative to bcc Li, rhombohedral Bi, Co's fitted energy and O₂'s fitted energy.", "Our list of phases has no other structure of this formula, so none was compared.", "In a compound of low-spin Fe, Co or Ni without moments, the gap in r²SCAN+U can be too wide as well as too narrow."], "values": {"formation_energy_eV_per_atom": -1.731, "energy_above_hull_meV_per_atom": 2, "band_gap_eV": 2.49, "gap_is_direct": false, "least_direct_gap_eV": 2.74, "density_g_per_cm3": 5.77, "volume_Å3_per_atom": 9.39, "magnetic_order": "none", "formation_energy_with_spin_orbit_eV_per_atom": -1.693, "band_gap_with_spin_orbit_eV": 2.51, "least_direct_gap_with_spin_orbit_eV": 2.76, "dimensions_of_bonding": 3, "is_polar": true, "nearest_neighbours_Å": {"Co–O": 1.93, "Li–O": 1.97, "Bi–O": 2.09}, "neighbours": {"Li1 and Li2": "6 O (4 at 1.97 to 2.08 and 2 at 2.35 to 2.55 Å) [LiO₆ octahedron, uneven bonds, angles 79 to 102°]", "Li3 and Li4": "6 O at 2.06 to 2.22 Å [LiO₆ octahedron, angles 79 to 106°]", "Bi": "6 O (2 at 2.09 and 4 at 2.11 Å) [BiO₆ octahedron, angles 80 to 95°]", "Co": "6 O (4 at 1.93 and 2 at 1.95 Å) [CoO₆ octahedron]", "O1 and O3": "1 Co at 1.93 to 1.95 Å, 4 Li at 1.97 to 2.35 Å and 1 Bi at 2.11 Å", "O2": "1 Co at 1.93 Å, 4 Li (3 at 2.07 to 2.21 and 1 at 2.55 Å) and 1 Bi at 2.09 Å"}, "shortest_distances_of_other_pairs_Å": {"Li–Li": 2.66, "Li–Co": 2.82, "Li–Bi": 2.98, "Bi–Co": 2.99}, "lowest_mixture_of_other_formulas": [{"formula": "Li3BiO4", "space_group": "P4_2/mnm", "share_of_atoms": 0.667, "formation_energy_eV_per_atom": -1.749, "structure_is_from": "the Materials Project"}, {"formula": "LiCoO2", "space_group": "R-3m", "share_of_atoms": 0.333, "formation_energy_eV_per_atom": -1.699, "structure_is_from": "the Materials Project"}], "energy_above_that_mixture_meV_per_atom": 2}, "structure": {"cell": {"a": 5.141, "b": 9.04, "c": 5.098, "beta": 108.03}, "sites": [["Li", "2a", 0, 0, 0], ["Li", "2a", 0, 0.294, 0], ["Li", "2a", 0, 0.6176, 0], ["Li", "2b", 0, 0.4686, 0.5], ["Bi", "2b", 0, 0.8027, 0.5], ["Co", "2b", 0, 0.1342, 0.5], ["O", "4c", 0.2211, 0.9798, 0.7332], ["O", "4c", 0.2281, 0.2832, 0.7306], ["O", "4c", 0.2364, 0.1382, 0.2702]], "relaxed_in": "r²SCAN+U (U = 2.3 eV on Co)", "before_relaxation": {"source": "a calculated one from the Open Quantum Materials Database", "space_group": "C2", "cell": {"a": 5.24, "b": 9.079, "c": 5.178, "beta": 109.54}, "sites": [["Li", "2a", 0, 0, 0], ["Li", "2a", 0, 0.3147, 0], ["Li", "2a", 0, 0.6339, 0], ["Li", "2b", 0, 0.4823, 0.5], ["Bi", "2b", 0, 0.8137, 0.5], ["Co", "2b", 0, 0.1508, 0.5], ["O", "4c", 0.2295, 0.9874, 0.7391], ["O", "4c", 0.2392, 0.3035, 0.736], ["O", "4c", 0.2406, 0.1527, 0.258]]}}, "notes_on_the_results": {"notes": ["Through their 6 O, Li1 to Li3 each share edges with 8 Li, 2 Bi and 2 Co, and corners with 2 Li (Li–O–Li 172°), 2 Bi and 2 Co. Through its 6 O, Li4 shares edges with 6 Li, 3 Bi and 3 Co, and corners with 6 Li (Li–O–Li 172°). Through its 6 O, Bi shares edges with 9 Li and 3 Co, and corners with 6 Li. Through its 6 O, Co shares edges with 9 Li and 3 Bi, and corners with 6 Li.", "The relaxed crystal is itself among the listed phases, one from OQMD.", "This is the lowest state found from five collinear starts. With the two compared states relaxed and with the full k-points, this state lies 573 meV per Co below parallel spins. Of the final runs with clear moments, the lowest is antiferromagnetic, with moments of up to 3.0 μB, and lies 570 meV per Co above the ground state.", "Occupations of the d shells' natural orbitals, out of 1 for each spin, with U = 2.3 eV on Co: Co, 0.99 × 3, 0.33 × 2 in both spins.", "A run that starts from free atoms' orbitals, with high parallel spins, ends instead in another insulating state with moments of 3.0 μB. That lies 85 meV per atom above the lowest state that a search of the orbitals finds, with both on a starting guess that a learned potential had relaxed and DFT hadn't.", "The band gap is indirect, from a point near k = (0.45, 0.79, −0.4) to Γ. The least direct gap lies at Γ. Here k is in the reciprocal axes of the conventional cell."]}, "run_times": {"relaxation_and_ground_state": ["The learned potential PET-OMat, first guess at the structure, which DFT may not use (12 atoms): 7 s on 4 vCPUs (AMD EPYC).", "r²SCAN+U single point, 9 runs (12 atoms): from 8 s (60 k-points, light settings) to 34 s (180 k-points, spin-polarised, light settings) on 4 vCPUs, summing to 3.3 min.", "r²SCAN+U single point, 5 runs (spin-polarised): from 6 s (24 atoms, 80 k-points, light settings) to 30 s (24 atoms, 90 k-points, light settings) on 16 vCPUs, summing to 96 s.", "r²SCAN+U search for the lowest filling of the orbitals, 2 runs (12 atoms, 3×3×3 k-mesh, spin-polarised, light settings): 49 s to 4.4 min each on 4 vCPUs.", "r²SCAN+U relaxation (12 atoms, 100 k-points, 6 steps): 26 s on 4 vCPUs (Intel Xeon).", "r²SCAN+U relaxation, 2 runs (spin-polarised, 8 steps): 14 s (24 atoms, 75 k-points) and 23 s (12 atoms, 135 k-points) on 16 vCPUs.", "r²SCAN+U single point with band energies (12 atoms, 320 k-points, bands at 150 k-points): 8 s on 16 vCPUs (AMD EPYC).", "r²SCAN+U single point with band energies (12 atoms, 320 k-points, bands at 24 k-points): 35 s on 4 vCPUs (Intel Xeon).", "r²SCAN+U+SOC single point with band energies (12 atoms, 60 k-points, bands at 12 k-points): 14 s on 16 vCPUs (Intel Xeon).", "Together these used 80 vCPU-minutes."]}}